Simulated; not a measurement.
{"formula": "K2Ag2PuSe4", "space_group": "C2/m", "property": "electric field gradients and quadrupole couplings", "method": {"name": "r²SCAN+rVV10", "program": "dft", "known_error": "In our tests on 74 crystals, none a known magnet or with a U, 83 quadrupole couplings lay typically 10% from the measured ones, but small ones can be far off, and in four salts with nearly degenerate d orbitals Fe's Mössbauer splittings were mostly 1.6 to 3 times too large."}, "notes": ["The gradients are for atoms at rest. Vzz is the tensor's principal value of largest size. A coupling is the size of eQVzz/h, for the isotope's tabulated quadrupole moment Q (Stone, IAEA, INDC(NDS)-0833, 2021). A site's number counts its element's sites in the structure's order.", "Spin–orbit coupling is left out, which can move the gradients at and beside Pu. In our tests it moved some heavy elements' by next to nothing, and Bi's in Bi₂Se₃ by over half.", "The gradients are those of the magnetic state, whose order, uneven filling of the orbitals or slight distortion can give a site a gradient or an asymmetry that the structure's symmetry forbids. Where it makes a site's atoms differ, the largest is given. An NQR line leaves out the hyperfine field of that order, which would split it.", "The remaining notes are on the crystal's structure and ground state.", "A partly filled 5f shell has several states in r²SCAN, and a calculation can end in one that is up to 0.1 eV per atom above the lowest, with another gap and another ranking of the magnetic orders.", "r²SCAN puts the filled 5f levels of plutonium too high and the empty ones too low, so the real gap may be much wider than r²SCAN's.", "r²SCAN+rVV10 can choose the wrong magnetic order, or give one to a crystal that really has none."], "caution": "The crystal's structure or ground state is in some doubt; see the notes after the results.", "values": {"sites": {"K": {"Vzz_1e21_V_per_m2": -0.57, "asymmetry": 0.07, "Vzz_axis": "at 40° to its shortest bond (to Se)", "isotope": "39K", "quadrupole_coupling_size_MHz": 0.836, "highest_NQR_line_MHz": 0.419}, "Ag": {"Vzz_1e21_V_per_m2": 0.7, "asymmetry": 0.77}, "Pu": {"Vzz_1e21_V_per_m2": null}, "Se1": {"Vzz_1e21_V_per_m2": -9.51, "asymmetry": 0.73}, "Se2": {"Vzz_1e21_V_per_m2": 6.86, "asymmetry": 0.18}}}, "structure": {"cell": {"a": 15.29, "b": 4.216, "c": 7.842, "beta": 110.57}, "sites": [["K", "4i", 0.1342, 0, 0.5719], ["Ag", "4i", 0.3179, 0, 0.0168], ["Pu", "2a", 0, 0, 0], ["Se", "4i", 0.1952, 0, 0.2038], ["Se", "4i", 0.4908, 0, 0.2428]], "relaxed_in": "r²SCAN+rVV10", "starting_structure": "a calculated one from the Alexandria database"}, "ground_state": {"method": "r²SCAN+rVV10", "program": "dft", "energy_above_hull_meV_per_atom": 0, "magnetic_order": "antiferromagnetic"}, "notes_on_the_results": {"notes": ["In 10²¹ V/m², Vzz comes out as +15.8 (asymmetry 0.43) at Pu. That isn't given as a value, since the f shell may be partly filled, and this calculation can't be relied on for which of its orbitals are filled.", "The remaining notes are on the crystal's structure and ground state.", "The ground state's moments on plutonium are the spins alone, without the orbital moments that spin–orbit coupling brings. The real moments on plutonium, and their order, may be quite different, or they may vanish.", "The ground state's band edges weren't searched for again with spin–orbit coupling, so its gap with that may be too wide."]}, "run_times": {"this_property": ["r²SCAN+rVV10 single point with electric field gradients (18 atoms, 108 k-points, spin-polarised): 88 s on 16 vCPUs (AMD EPYC)."]}}